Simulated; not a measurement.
{"formula": "Sr2OSe", "space_group": "P2_1/c", "property": "band gap", "method": {"name": "HSE06, without phonons or spin–orbit coupling, but for the values that name the coupling", "program": "dft", "known_error": "In our tests on crystals other than halides to which it gave 4 to 6 eV, HSE06 missed 14 measured band gaps by 0.4 eV on average, nearly always too narrow, and 28 edges of absorption by as much, either way."}, "notes": ["HSE06's band edges were sought on its k-mesh, at points where the ground state's bands lie at or near their edges, and where its own levels pointed to a narrower gap. So a place that symmetry doesn't fix is usually taken from those bands, and is only rough.", "Coordinates of k are in the reciprocal axes of the conventional cell."], "caution": "The crystal's structure or ground state is in some doubt; see the notes after the results.", "values": {"band_gap_eV": 4.17, "gap_type": "indirect, but nearly direct", "valence_top_at": "near k = (0.11, 0.16, −0.13)", "conduction_bottom_at": "Γ", "least_direct_gap_eV": 4.18, "least_direct_gap_at": "Γ", "band_gap_with_spin_orbit_eV": 4.1}, "structure": {"cell": {"a": 7.481, "b": 7.934, "c": 6.764, "beta": 104.98}, "sites": [["Sr", "4e", 0.0597, 0.1196, 0.2323], ["Sr", "4e", 0.3691, 0.7497, 0.9668], ["O", "4e", 0.138, 0.6658, 0.6401], ["Se", "4e", 0.3144, 0.0799, 0.6926]], "relaxed_in": "r²SCAN+rVV10", "starting_structure": "a calculated one from the Alexandria database"}, "ground_state": {"method": "r²SCAN+rVV10", "program": "dft", "energy_above_hull_meV_per_atom": 93, "band_gap_eV": 3.66, "magnetic_order": "none"}, "notes_on_the_results": {"notes": ["At their nearest, the two edges' k-points lie 0.19 Å⁻¹ apart.", "The gap with spin–orbit coupling is HSE06's, less the 0.07 eV that the coupling takes from the gap in r²SCAN on this structure.", "The remaining notes are on the crystal's structure and ground state.", "Another structure of this formula, one from Alexandria in space group P4/nmm, lies 21 meV per atom below the crystal."]}, "run_times": {"this_property": ["HSE06 single point with band energies (16 atoms, 20 k-points, bands at 11 k-points): 27 s on 16 vCPUs (AMD EPYC).", "r²SCAN single point (16 atoms, 24 k-points): 10 s on 4 vCPUs (AMD EPYC).", "r²SCAN single point (16 atoms, 120 k-points): 11 s on 16 vCPUs (AMD EPYC).", "r²SCAN single point with band energies (16 atoms, 24 k-points, bands at 72 k-points): 13 s on 16 vCPUs (AMD EPYC).", "r²SCAN single point with band energies (16 atoms, 24 k-points, bands at 20 k-points): 19 s on 4 vCPUs (AMD EPYC).", "r²SCAN+SOC single point with band energies (16 atoms, 24 k-points, with a search for the band edges over many further k-points): 21 s on 16 vCPUs (AMD EPYC).", "Together these used 21 vCPU-minutes.", "Of these, the runs added for a study of the band edges with spin–orbit coupling (methods run: r²SCAN, r²SCAN+SOC) used 14 vCPU-minutes.", "A calculation may also rest on runs that weren't added for it."]}}